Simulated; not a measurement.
{"formula": "Sr3AsN", "space_group": "C2/m", "property": "spin–orbit splittings at the band edges", "method": {"name": "r²SCAN with spin–orbit coupling", "program": "dft", "known_error": "In our tests on 11 semiconductors with no atom heavier than tellurium, r²SCAN's split-off energies were typically 5% under the measured ones (in Carrier and Wei, arXiv:cond-mat/0403409), while its gaps are usually too narrow, and its spin splittings have had only one test against measurement (Sakano et al., arXiv:1205.3005)."}, "notes": ["The bands, and so the gap, were made self-consistent with spin–orbit coupling, with no atom moved.", "The crystal has an inversion, which with time reversal keeps every level twofold, so no band's spins are split."], "caution": "The crystal's structure or ground state is in some doubt; see the notes after the results.", "values": {"r²SCAN_gap_without_the_coupling_eV": 0.71, "r²SCAN_gap_with_the_coupling_eV": 0.71, "valence_top_at": "Γ", "conduction_bottom_at": "Γ", "valence_spin_splitting_meV": 0, "valence_spin_splitting_coefficient_α_eV_Å": 0, "conduction_spin_splitting_meV": 0, "conduction_spin_splitting_coefficient_α_eV_Å": 0}, "structure": {"cell": {"a": 12.061, "b": 6.931, "c": 6.308, "beta": 97.14}, "sites": [["Sr", "4i", 0.1613, 0, 0.307], ["Sr", "8j", 0.0802, 0.2403, 0.7799], ["As", "4i", 0.3341, 0, 0.7576], ["N", "2a", 0, 0, 0], ["N", "2c", 0, 0, 0.5]], "relaxed_in": "r²SCAN+rVV10", "starting_structure": "a calculated one from the Alexandria database"}, "ground_state": {"method": "r²SCAN+rVV10", "program": "dft", "energy_above_hull_meV_per_atom": 55, "magnetic_order": "none"}, "notes_on_the_results": {"notes": ["Without the coupling, neither edge is a threefold level that lies clear of the other bands, so no split-off energy is given.", "The remaining notes are on the crystal's structure and ground state.", "The crystal's relaxation began in space group P-1 with 10 atoms in the primitive cell, and ended within 0.03 Å of the higher symmetry of space group C2/m.", "The crystal lies 55 meV per atom above another structure of this formula, one built by analogy with a form of Ca₃AsN, in space group Pnma.", "At its size, the gap in r²SCAN+rVV10 is typically 20 to 40% too narrow, by our tests, and can be under half the real one."]}, "run_times": {"this_property": ["r²SCAN single point (10 atoms, 48 k-points): 14 s on 4 vCPUs (Intel Xeon).", "r²SCAN single point (10 atoms, 150 k-points): 5 s on 16 vCPUs (AMD EPYC).", "r²SCAN single point with band energies, 2 runs (10 atoms, 120 k-points): 14 s (bands at 7 k-points) and 21 s (bands at 258 k-points) on 16 vCPUs (Intel Xeon).", "r²SCAN+SOC single point with band energies (10 atoms, 64 k-points, with a search for the band edges over many further k-points): 20 s on 16 vCPUs (Intel Xeon).", "Together these used 17 vCPU-minutes."]}}